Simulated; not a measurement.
{"formula": "TaNi3", "space_group": "I4/mmm", "property": "orbital make-up of the electronic states", "method": {"name": "r²SCAN, with Löwdin's projections of the states", "program": "our DFT code", "known_error": "In our tests on 61 crystals, our DFT code and VASP agreed within 0.05 eV on a centre and 1 point on a share nine times in ten, but another choice of orbitals often changes a share by 10 to 60% of itself, and typically moves a centre by 0.1 eV, or by 0.3 for an early metal's d and 0.7 for a metal's p."}, "notes": ["Our DFT code projects the states on free atoms' orbitals, made orthogonal by Löwdin's method, and our own script averages over energy, so counts and shares are approximate.", "A shell's centre is the mean energy of the middle 80% of its filled states, over all its element's atoms, and its marks are the means around their 10% and 90% points. Its count includes its share of the bonds, so a formally empty shell has one too.", "Energies are from the Fermi level, and states are counted down to −12 eV, or −17 for Ta 5d. A shell may have gaps between its marks, so its centre is a mean and needn't be a level. Weight in a distant band can pull a mark far out, and the centre too.", "Densities of states are of both spins, and are converged to about 5%, except beside narrow peaks and in dips. Those at the Fermi level are averaged over about 0.1 eV, so beside a steep edge they take in its tail.", "The rest of the states lies in shells that aren't named, such as most elements' outer s, or in no orbital, as between the atoms. Most metals' empty p shells aren't projected on, so their neighbours' counts and shares take in part of that weight.", "These states are calculated without spin–orbit coupling, which would split Ta 5d."], "values": {"filled_shells": {"Ta 5d": {"electrons_per_atom": 4.1, "centre_eV": -3.44, "lower_mark_eV": -5.3, "upper_mark_eV": -1.1}, "Ni 3d": {"electrons_per_atom": 8.8, "centre_eV": -2.28, "lower_mark_eV": -4.1, "upper_mark_eV": -0.9}}, "states_at_the_fermi_level_per_eV_per_atom": 0.36, "mean_states_per_eV_per_atom_in_ranges_from_the_fermi_level": {"−1.5 to 0 eV": 1.35, "−0.3 to 0 eV": 0.4, "0 to 0.3 eV": 0.33, "0 to 1.5 eV": 0.58}, "shares_at_the_fermi_level_percent": {"Ni 3d": 50, "Ta 5d": 29, "the rest": 21}, "states_at_the_fermi_level_per_eV_per_atom_of_its_element": {"Ta 5d": 0.42, "Ni 3d": 0.24}}, "structure": {"cell": {"a": 3.599, "c": 7.416}, "sites": [["Ta", "2a", 0, 0, 0], ["Ni", "2b", 0, 0, 0.5], ["Ni", "4d", 0, 0.5, 0.25]], "relaxed_in": "r²SCAN", "starting_structure": "a measured one from the Crystallography Open Database"}, "ground_state": {"method": "r²SCAN", "program": "our DFT code", "energy_above_hull_meV_per_atom": 0, "magnetic_order": "none"}, "notes_on_the_results": {"notes": ["Within 1.5 eV of the Fermi level the density of states, per eV and atom and averaged over about 0.1 eV, is highest (2.72) at the lower end of that range. Within 1.5 eV of the Fermi level it is lowest (0.29) at +0.35 eV."]}, "run_times": {"this_property": ["Our DFT code, r²SCAN single point with density of states (4 atoms, 11×11×11 k-mesh, 20×20×20 k-mesh for the density of states): 46 s on 4 vCPUs (Intel Xeon)."]}}